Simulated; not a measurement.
{"formula": "BaAl2O4", "space_group": "P6_322", "property": "elastic stiffness", "method": {"name": "r²SCAN, from the stresses under strains of about 1% with the atoms relaxed, at 0 K", "program": "dft", "known_error": "In our tests of r²SCAN on semiconductors and insulators without moments, the bulk modulus was typically 6% from the measured one (167 crystals), and the shear modulus 4%, mostly too high (57)."}, "notes": ["The constants are the independent ones, in Voigt's notation, with x along a and y in the plane of a and b.", "The first three moduli are a polycrystal's, as Hill's means of Reuss's and Voigt's bounds, and they give the sound speeds and the Debye temperature. The hydrostatic bulk modulus is a single crystal's, in the limit of zero pressure. The minimum conductivity is Cahill's estimate of what vibrations alone would carry in the same solid fully disordered, at high temperature, and isn't the crystal's.", "An elastically stable crystal can still have unstable vibrations.", "The remaining notes are on the crystal's structure and ground state.", "The gap in r²SCAN is typically 20 to 30% too narrow, by our tests."], "values": {"bulk_modulus_GPa": 93.8, "shear_modulus_GPa": 40.1, "young_modulus_GPa": 105, "poisson_ratio": 0.31, "elastically_stable": true, "elastic_constants_GPa": {"C11": 146, "C12": 65.9, "C13": 51.0, "C33": 225, "C44": 28.5}, "density_g_per_cm3": 4.07, "hydrostatic_bulk_modulus_GPa": 92.9, "bulk_modulus_bounds_GPa": [92.9, 94.8], "shear_modulus_bounds_GPa": [37.5, 42.7], "universal_anisotropy_index": 0.72, "bulk_over_shear_modulus": 2.34, "young_moduli_along_x_y_z_GPa": [113, 113, 200], "linear_compressibilities_along_x_y_z_per_TPa": [4.09, 4.09, 2.59], "longitudinal_sound_speed_km_per_s": 6.02, "transverse_sound_speed_km_per_s": 3.14, "mean_sound_speed_km_per_s": 3.51, "debye_temperature_K": 425, "minimum_lattice_thermal_conductivity_W_per_m_K": 1.1}, "measured": ["Measured on BaAl2O4 (P63): Debye temperature 428 K (polycrystal, calorimetric, relaxation calorimetry).", "Measured on BaAl2O4 (P63): density 3.99 g/cm³."], "structure": {"cell": {"a": 5.203, "c": 8.894}, "sites": [["Ba", "2b", 0, 0, 0.25], ["Al", "4f", "1/3", "2/3", 0.0541], ["O", "2c", "1/3", "2/3", 0.25], ["O", "6g", 0.6463, 0, 0]], "relaxed_in": "r²SCAN", "starting_structure": "a calculated one from the Materials Project"}, "ground_state": {"method": "r²SCAN", "program": "dft", "energy_above_hull_meV_per_atom": 0, "magnetic_order": "none"}, "run_times": {"this_property": ["r²SCAN relaxation in a fixed cell for the elastic constants, 3 runs (14 atoms, 144 k-points): from 11 s (1 step) to 23 s (3 steps) on 4 vCPUs (AMD EPYC), summing to 56 s.", "r²SCAN relaxation in a fixed cell for the elastic constants, 2 runs (14 atoms, 144 k-points, 8 steps): 35 to 68 s each on 16 vCPUs.", "Together these used 31 vCPU-minutes."]}}